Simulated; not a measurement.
{"formula": "PtAg4", "space_group": "C2/m", "property": "orbital make-up of the electronic states", "method": {"name": "r²SCAN, with Löwdin's projections of the states", "program": "our DFT code", "known_error": "In our tests on 61 crystals, our DFT code and VASP agreed within 0.05 eV on a centre and 1 point on a share nine times in ten, but another choice of orbitals often changes a share by 10 to 60% of itself, and typically moves a centre by 0.1 eV, or by 0.3 for an early metal's d and 0.7 for a metal's p."}, "notes": ["Our DFT code projects the states on free atoms' orbitals, made orthogonal by Löwdin's method, and our own script averages over energy, so counts and shares are approximate.", "A shell's centre is the mean energy of the middle 80% of its filled states, over all its element's atoms, and its marks are the means around their 10% and 90% points. Its count includes its share of the bonds, so a formally empty shell has one too.", "Energies are from the Fermi level, and states are counted down to −12 eV. A shell may have gaps between its marks, so its centre is a mean and needn't be a level. Weight in a distant band can pull a mark far out, and the centre too.", "Densities of states are of both spins, and are converged to about 5%, except beside narrow peaks and in dips. Those at the Fermi level are averaged over about 0.1 eV, so beside a steep edge they take in its tail.", "These states are calculated without spin–orbit coupling, which would split Pt 5d."], "caution": "Some of these results are doubtful; see the notes after them.", "structure": {"cell": {"a": 9.535, "b": 2.849, "c": 7.071, "beta": 119.22}, "sites": [["Pt", "2a", 0, 0, 0], ["Ag", "4i", 0.2039, 0, 0.8005], ["Ag", "4i", 0.4042, 0, 0.6073]], "relaxed_in": "r²SCAN", "starting_structure": "a calculated one from the Alexandria database"}, "values": {"filled_shells": {"Pt 5d": {"electrons_per_atom": 9.3, "centre_eV": -2.38, "lower_mark_eV": -5.2, "upper_mark_eV": -0.9}, "Ag 4d": {"electrons_per_atom": 9.9, "centre_eV": -4.67, "lower_mark_eV": -6.1, "upper_mark_eV": -3.0}}, "states_at_the_fermi_level_per_eV_per_atom": 0.31, "mean_states_per_eV_per_atom_in_ranges_from_the_fermi_level": {"−1.5 to 0 eV": 0.55, "−0.3 to 0 eV": 0.3, "0 to 0.3 eV": 0.31, "0 to 1.5 eV": 0.26}, "shares_at_the_fermi_level_percent": {"Pt 5d": 25, "Ag 4d": 13, "the rest": 62}, "states_at_the_fermi_level_per_eV_per_atom_of_its_element": {"Pt 5d": 0.39, "Ag 4d": 0.05}}, "ground_state": {"method": "r²SCAN", "program": "our DFT code", "energy_above_hull_meV_per_atom": 15, "magnetic_order": "none"}, "notes_on_the_results": {"notes": ["Within 1.5 eV of the Fermi level the density of states, per eV and atom and averaged over about 0.1 eV, is highest (1.28) at the lower end of that range. Within 1.5 eV of the Fermi level it is lowest (0.23) at +1.05 eV.", "The rest of the states lies in shells that aren't named, such as most elements' outer s, or in no orbital, as between the atoms. At the Fermi level it is so large that the named shells are a poor description. Most metals' empty p shells aren't projected on, so their neighbours' counts and shares take in part of that weight.", "The remaining notes are on the crystal's structure and ground state.", "Another structure of this formula, one from Alexandria in space group R-3m, lies 8 meV per atom below the crystal."]}, "run_times": {"this_property": ["Our DFT code, r²SCAN single point with density of states (5 atoms, 13×13×13 k-mesh, 25×25×25 k-mesh for the density of states): 70 s on 16 vCPUs (AMD EPYC)."]}}